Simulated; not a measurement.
{"formula": "ScTi2N2", "space_group": "Immm", "property": "electric field gradients and quadrupole couplings", "method": {"name": "r²SCAN", "program": "dft", "known_error": "In our tests on 74 crystals, 83 quadrupole couplings of various elements lay typically 10% from the measured ones, and within 25% four times in five, though small ones can be far off."}, "notes": ["The gradients are for atoms at rest. Vzz is the tensor's principal value of largest size. A coupling is the size of eQVzz/h, for the isotope's tabulated quadrupole moment Q (Stone, IAEA, INDC(NDS)-0833, 2021)."], "caution": "Some of these results are doubtful; see the notes after them.", "values": {"sites": {"Sc": {"Vzz_1e21_V_per_m2": 3.56, "asymmetry": 0.07, "Vzz_axis": "along b", "isotope": "45Sc", "quadrupole_coupling_size_MHz": 19.0, "highest_NQR_line_MHz": 4.06}, "Ti": {"Vzz_1e21_V_per_m2": -4.27, "asymmetry": 0.56, "isotope": "49Ti", "quadrupole_coupling_size_MHz": 25.5, "highest_NQR_line_MHz": 5.28}, "N": {"Vzz_1e21_V_per_m2": -0.76, "asymmetry": 0.42, "isotope": "14N", "quadrupole_coupling_size_MHz": 0.376, "highest_NQR_line_MHz": 0.322}}}, "structure": {"cell": {"a": 3.111, "b": 4.126, "c": 9.604}, "sites": [["Sc", "2a", 0, 0, 0], ["Ti", "4i", 0, 0, 0.3107], ["N", "4j", 0.5, 0, 0.1678]], "relaxed_in": "r²SCAN", "starting_structure": "a calculated one from the Alexandria database"}, "ground_state": {"method": "r²SCAN", "program": "dft", "energy_above_hull_meV_per_atom": 49, "magnetic_order": "none"}, "notes_on_the_results": {"notes": ["At Ti and N, a coarser mesh of k-points may change the gradient by up to a quarter, or by 0.04 × 10²¹ V/m² where it is small."]}, "run_times": {"this_property": ["r²SCAN single point with electric field gradients (5 atoms, 6,480 k-points): 10 s on 16 vCPUs (AMD EPYC).", "r²SCAN single point with electric field gradients (5 atoms, 3,000 k-points): 15 s on 4 vCPUs (AMD EPYC).", "Together these used 3.7 vCPU-minutes."]}}